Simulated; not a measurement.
{"formula": "EuRh2Si2", "space_group": "I4/mmm", "property": "Bader charges", "method": {"name": "r²SCAN, with Bader's analysis of the density", "program": "our DFT code", "known_error": "In our tests on over 100 crystals, our DFT code's and VASP's mean charges of an element differed by 0.01 e in the median, and by about 0.3 e at most, in perchlorates, where our DFT code's match a calculation with all the electrons."}, "notes": ["A Bader charge is not an oxidation state: in a salt it's usually smaller, and in an alloy it also counts how the atoms share the space.", "Our own script averages the atoms' charges, and gives any maximum of the density on a bond between two like atoms of a non-metal or metalloid to those atoms.", "Electrons between the atoms, as in an electride, count as an atom's unless the density has a maximum there.", "The remaining notes are on the crystal's structure and ground state.", "r²SCAN puts Eu's filled 4f levels too high, which narrows the gap of a compound of divalent Eu or closes it, and its volume can be 5% too small. It also binds trivalent Eu too weakly, by about 0.6 eV for each Eu atom beyond its usual error, in our test against measurement.", "r²SCAN can choose the wrong magnetic order in a metal."], "caution": "The crystal's structure or ground state is in some doubt; see the notes after the results.", "values": {"mean_charges_e": {"Eu": 1.4, "Rh": -0.98, "Si": 0.28}, "mean_basin_volumes_Å3": {"Eu": 17.7, "Rh": 19.1, "Si": 14.7}}, "structure": {"cell": {"a": 4.091, "c": 10.196}, "sites": [["Eu", "2a", 0, 0, 0], ["Rh", "4d", 0, 0.5, 0.25], ["Si", "4e", 0, 0, 0.3712]], "relaxed_in": "r²SCAN", "starting_structure": "a calculated one from the Materials Project"}, "ground_state": {"method": "r²SCAN", "program": "our DFT code", "energy_above_hull_meV_per_atom": 0, "magnetic_order": "antiferromagnetic", "kind_of_order_is_decided_in_this_method": false}, "notes_on_the_results": {"notes": ["The remaining notes are on the crystal's structure and ground state.", "The magnetic order is undecided, since the lowest states are too close to rank with confidence."]}, "run_times": {"this_property": ["Our DFT code, r²SCAN single point with Bader charges (10 atoms, 576 k-points, spin-polarised): 32 s on 16 vCPUs (AMD EPYC)."]}}